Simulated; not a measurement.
{"material": "Ni(111) on Mg-ended KMgF₃(001) (cubic perovskite structure)", "family": "metal films on oxides and halides", "design": {"metal": "Ni(111)", "substrate": "KMgF3(001):Mg"}, "interface": "Ni(111) on Mg-ended KMgF₃(001) (cubic perovskite structure)", "metal_structure": "fcc", "model": "A clean film on a clean face, at 0 K. It is strained to a common cell with at least six of its atoms to a layer, and never to a smaller one or a multiple of that, even where the two lattices match, so it usually meets the face at many different sites. The work of adhesion is the work to part them, or twice the metal's surface energy if that is less. The contact angle follows from it by the Young–Dupré equation.", "method": "r²SCAN+rVV10 with PAW at 450 eV, in the DFT code. The learned potential PET-MAD searched for the face's reconstruction and the film's placing, and DFT relaxed the lowest that it found, with the ceramic's lower half held and the film's outer layers rigid. There is no dipole correction. Each material's crystal and surface energy, and an insulator's band edges, were calculated once beforehand, and aren't among this design's timed runs.", "check_against_measurements": {"summary": "The work of adhesion was compared with published wetting, mostly read at second hand (Harding 1970, Ogino 1973, Li 1992, Gladkikh 2015, and others). Nearly all is of liquid drops, whose works were divided by 0.78, the median ratio of the liquids' measured tensions to the calculated surface energies. On 46 pairs, changes were 0.73 J/m² off, against 0.84 for predicting none, but changes of substrate alone were no better than predicting none, and Fe, Co and Ni on silica came out about 1 J/m² too low. So the least change is supported only for a change of metal. A single contact angle, fitted to all pairs, does better, at 0.60. Pairs that reacted in the laboratory were left out, though some are allowed here, such as Ti on MgO. The angle was not scored, and the height and the barrier are unchecked. Three pairs that were found later, on Y₂O₃ and BaTiO₃, were missed by 0.4 to 0.6 J/m², and leave those figures nearly as they are. Only 16 of the listed crystals were compared, so the rest are unchecked, as are films of Sb, Bi and compounds.", "properties": {"work of adhesion": {"bar": "missed, with an error in a change of 0.73 J/m² where at most 0.45 was allowed, and 73% of signs right where 80% were needed", "least_change_taken_as_resolved": "0.8 J/m²"}}, "failed": {"a work of adhesion's change between two substrates": "an error in a change of 0.68 J/m², against a bar of 0.45 and 0.60 for predicting no change"}}, "warnings": ["This face's ending names its highest atoms, or an ionic crystal's highest cation, which needn't make up its whole outer plane.", "The pair was screened for reactions by a potential with no spin, which can miss this metal's."], "work_of_adhesion_J_per_m2": 0.57, "work_to_part_J_per_m2": 0.57, "work_to_part_before_sides_relax_J_per_m2": 0.67, "work_to_part_by_PET_MAD_J_per_m2": 0.35, "given_back_as_sides_relax_J_per_m2": {"film": 0.05, "ceramic": 0.06}, "contact_angle_degrees": 140, "metal_surface_energy_J_per_m2": 2.47, "ceramic_surface_energy_mean_of_both_faces_J_per_m2": 0.71, "first_layer_above_highest_ceramic_atom_angstrom": 2.39, "first_layer_to_nearest_ceramic_atom": {"Ni–K": {"least_angstrom": 4.68, "mean_angstrom": 4.89, "film_atoms": 15, "film_atoms_near_the_least": 11, "near_means_within_angstrom": 0.35}, "Ni–F": {"least_angstrom": 2.24, "mean_angstrom": 2.88, "film_atoms": 15, "film_atoms_near_the_least": 3, "near_means_within_angstrom": 0.35}, "Ni–Mg": {"least_angstrom": 2.82, "mean_angstrom": 3.14, "film_atoms": 15, "film_atoms_near_the_least": 6, "near_means_within_angstrom": 0.35}}, "in_the_top_angstrom_of_a_cell_of_the_bare_face": "2 F and 1 Mg", "area_angstrom2": 78.5, "film_principal_strains": [0.0223, -0.0162], "angle_as_laid_between_film_shortest_in_plane_bond_and_face_shortest_repeat_degrees": 12.5, "k_mesh": [3, 3, 1], "electron_barrier_with_HSE06_edges_eV": 4.67, "ceramic_HSE06_gap_on_its_mesh_eV": 9.72, "barrier_range_over_the_middle_atoms_eV": 0.17, "barrier_definition": "The bulk's HSE06 conduction edge, lined up on the electrostatic potential at the slab's middle atoms, less the slab's r²SCAN+rVV10 Fermi level. The range is the span of those atoms' line-ups. That span is between single sites of a thin, relaxed slab, and isn't the mean's error. In 173 test designs the innermost atoms alone moved the mean by at most about 0.25 eV.", "bulk_HSE06_and_r2SCAN_edges_seconds_on_16_CPUs": 21, "crystals": ["KMgF₃ is indexed in Pm-3m, with a = 3.962 Å, as DFT relaxed it. It started from the Crystallography Open Database's entry 9006966, which PET-MAD relaxed first."], "structure_relaxed_by_PET_MAD": {"cell_angstrom": [[3.962, 7.924, 0.0], [-7.924, 3.962, 0.0], [0.0, 0.0, 29.526]], "elements": ["K", "K", "K", "K", "K", "F", "F", "F", "F", "F", "Mg", "Mg", "Mg", "Mg", "Mg", "F", "F", "F", "F", "F", "F", "F", "F", "F", "F", "K", "K", "K", "K", "K", "F", "F", "F", "F", "F", "Mg", "Mg", "Mg", "Mg", "Mg", "F", "F", "F", "F", "F", "F", "F", "F", "F", "F", "K", "K", "K", "K", "K", "F", "F", "F", "F", "F", "Mg", "Mg", "Mg", "Mg", "Mg", "F", "F", "F", "F", "F", "F", "F", "F", "F", "F", "Ni", "Ni", "Ni", "Ni", "Ni", "Ni", "Ni", "Ni", "Ni", "Ni", "Ni", "Ni", "Ni", "Ni", "Ni", "Ni", "Ni", "Ni", "Ni", "Ni", "Ni", "Ni", "Ni", "Ni", "Ni", "Ni", "Ni", "Ni", "Ni", "Ni", "Ni", "Ni", "Ni", "Ni", "Ni", "Ni", "Ni", "Ni", "Ni", "Ni", "Ni", "Ni", "Ni", "Ni", "Ni", "Ni", "Ni", "Ni", "Ni", "Ni", "Ni", "Ni", "Ni", "Ni", "Ni", "Ni", "Ni", "Ni", "Ni", "Ni"], "positions_angstrom": [[-3.962, 3.962, 5.567], [-3.962, 7.924, 5.567], [-7.924, 3.962, 5.567], [0.0, 3.962, 5.567], [0.0, 7.924, 5.567], [-1.981, 5.943, 5.5], [-1.981, 9.905, 5.5], [-5.943, 5.943, 5.5], [1.981, 5.943, 5.5], [-1.981, 1.981, 5.5], [-1.981, 5.943, 7.466], [-1.981, 9.906, 7.466], [-5.943, 5.943, 7.466], [1.981, 5.943, 7.466], [-1.981, 1.981, 7.466], [-3.962, 5.943, 7.494], [-3.962, 9.905, 7.494], [0.0, 1.981, 7.494], [0.0, 5.943, 7.494], [-3.962, 1.981, 7.494], [-1.981, 3.962, 7.494], [-1.981, 7.924, 7.494], [-5.943, 3.962, 7.494], [1.981, 3.962, 7.494], [1.981, 7.924, 7.494], [-3.962, 3.962, 9.465], [-3.962, 7.924, 9.465], [0.0, 0.0, 9.465], [0.0, 3.962, 9.465], [0.0, 7.924, 9.465], [-1.981, 5.943, 9.465], [-1.981, 9.905, 9.465], [-5.943, 5.943, 9.465], [1.981, 5.943, 9.465], [-1.981, 1.981, 9.465], [-1.978, 5.945, 11.453], [-1.98, 9.906, 11.446], [-5.935, 5.951, 11.456], [1.978, 5.937, 11.455], [-1.978, 1.982, 11.445], [-3.956, 5.943, 11.474], [-3.967, 9.906, 11.477], [0.008, 1.981, 11.476], [-0.002, 5.944, 11.473], [-3.961, 1.982, 11.451], [-1.977, 3.967, 11.465], [-1.983, 7.921, 11.463], [-5.942, 3.97, 11.485], [1.982, 3.963, 11.455], [1.982, 7.916, 11.483], [-3.959, 3.955, 13.462], [-3.94, 7.928, 13.466], [-7.92, 3.962, 13.462], [-0.014, 3.956, 13.465], [0.007, 7.931, 13.463], [-1.974, 5.949, 13.484], [-1.973, 9.882, 13.434], [-5.893, 6.018, 13.482], [1.934, 5.87, 13.483], [-1.983, 1.999, 13.43], [-1.978, 5.942, 15.444], [-1.966, 9.902, 15.389], [-5.961, 5.93, 15.433], [2.012, 5.958, 15.432], [-1.984, 1.985, 15.386], [-3.977, 6.012, 15.631], [-3.945, 9.871, 15.396], [-0.004, 2.011, 15.389], [0.024, 5.882, 15.656], [-3.958, 1.979, 15.401], [-2.01, 3.979, 15.442], [-1.939, 7.907, 15.469], [-5.934, 3.963, 15.385], [1.985, 3.966, 15.714], [1.982, 7.922, 15.384], [-4.386, 15.078, 18.08], [-4.905, 12.724, 18.109], [-1.464, 18.288, 18.161], [-1.989, 15.891, 17.946], [-6.212, 16.666, 18.095], [-6.759, 14.314, 18.146], [-7.274, 11.954, 18.104], [-3.853, 17.503, 17.969], [-8.052, 18.244, 17.982], [-8.62, 15.882, 18.103], [-9.126, 13.529, 18.151], [-5.698, 19.094, 18.078], [-2.539, 13.506, 18.161], [-10.978, 15.112, 18.106], [-7.541, 20.669, 18.081], [-3.375, 16.117, 19.993], [-3.926, 13.741, 20.075], [-4.442, 11.358, 20.081], [-1.024, 16.888, 20.037], [-5.231, 17.696, 20.021], [-5.757, 15.321, 20.067], [-6.296, 12.935, 20.069], [-2.881, 18.478, 20.047], [-7.097, 19.269, 20.025], [-7.615, 16.908, 20.038], [-8.148, 14.532, 20.085], [-4.712, 20.067, 20.07], [-9.448, 18.5, 20.017], [-9.992, 16.108, 20.076], [-10.534, 13.726, 20.064], [-2.408, 17.124, 22.025], [-2.936, 14.746, 22.025], [-3.465, 12.369, 22.025], [-3.993, 9.992, 22.025], [-4.257, 18.708, 22.025], [-4.785, 16.331, 22.025], [-5.314, 13.954, 22.025], [-5.842, 11.576, 22.025], [-6.106, 20.293, 22.025], [-6.634, 17.916, 22.025], [-7.163, 15.539, 22.025], [-7.691, 13.161, 22.025], [-8.483, 19.501, 22.025], [-9.012, 17.124, 22.025], [-9.54, 14.746, 22.025], [-4.345, 15.01, 24.026], [-4.873, 12.633, 24.026], [-1.44, 18.18, 24.026], [-1.968, 15.803, 24.026], [-6.194, 16.595, 24.026], [-6.722, 14.218, 24.026], [-7.251, 11.841, 24.026], [-3.817, 17.388, 24.026], [-8.043, 18.18, 24.026], [-8.571, 15.803, 24.026], [-9.1, 13.426, 24.026], [-5.666, 18.973, 24.026], [-2.496, 13.426, 24.026], [-10.949, 15.01, 24.026], [-7.515, 20.557, 24.026]]}, "structure_relaxed_by_DFT": {"cell_angstrom": [[3.962, 7.924, 0.0], [-7.924, 3.962, 0.0], [0.0, 0.0, 29.526]], "elements": ["K", "K", "K", "K", "K", "F", "F", "F", "F", "F", "Mg", "Mg", "Mg", "Mg", "Mg", "F", "F", "F", "F", "F", "F", "F", "F", "F", "F", "K", "K", "K", "K", "K", "F", "F", "F", "F", "F", "Mg", "Mg", "Mg", "Mg", "Mg", "F", "F", "F", "F", "F", "F", "F", "F", "F", "F", "K", "K", "K", "K", "K", "F", "F", "F", "F", "F", "Mg", "Mg", "Mg", "Mg", "Mg", "F", "F", "F", "F", "F", "F", "F", "F", "F", "F", "Ni", "Ni", "Ni", "Ni", "Ni", "Ni", "Ni", "Ni", "Ni", "Ni", "Ni", "Ni", "Ni", "Ni", "Ni", "Ni", "Ni", "Ni", "Ni", "Ni", "Ni", "Ni", "Ni", "Ni", "Ni", "Ni", "Ni", "Ni", "Ni", "Ni", "Ni", "Ni", "Ni", "Ni", "Ni", "Ni", "Ni", "Ni", "Ni", "Ni", "Ni", "Ni", "Ni", "Ni", "Ni", "Ni", "Ni", "Ni", "Ni", "Ni", "Ni", "Ni", "Ni", "Ni", "Ni", "Ni", "Ni", "Ni", "Ni", "Ni"], "positions_angstrom": [[-3.962, 3.962, 5.567], [-3.962, 7.924, 5.567], [-7.924, 3.962, 5.567], [0.0, 3.962, 5.567], [0.0, 7.924, 5.567], [-1.981, 5.943, 5.5], [-1.981, 9.905, 5.5], [-5.943, 5.943, 5.5], [1.981, 5.943, 5.5], [-1.981, 1.981, 5.5], [-1.981, 5.943, 7.466], [-1.981, 9.906, 7.466], [-5.943, 5.943, 7.466], [1.981, 5.943, 7.466], [-1.981, 1.981, 7.466], [-3.962, 5.943, 7.494], [-3.962, 9.905, 7.494], [0.0, 1.981, 7.494], [0.0, 5.943, 7.494], [-3.962, 1.981, 7.494], [-1.981, 3.962, 7.494], [-1.981, 7.924, 7.494], [-5.943, 3.962, 7.494], [1.981, 3.962, 7.494], [1.981, 7.924, 7.494], [-3.962, 3.962, 9.465], [-3.962, 7.924, 9.465], [0.0, 0.0, 9.465], [0.0, 3.962, 9.465], [0.0, 7.924, 9.465], [-1.981, 5.943, 9.465], [-1.981, 9.905, 9.465], [-5.943, 5.943, 9.465], [1.981, 5.943, 9.465], [-1.981, 1.981, 9.465], [-1.98, 5.943, 11.441], [-1.981, 9.905, 11.435], [-5.937, 5.951, 11.447], [1.976, 5.935, 11.447], [-1.98, 1.981, 11.434], [-3.958, 5.942, 11.464], [-3.968, 9.906, 11.469], [0.007, 1.98, 11.466], [-0.003, 5.944, 11.462], [-3.962, 1.981, 11.44], [-1.977, 3.966, 11.452], [-1.984, 7.92, 11.451], [-5.943, 3.97, 11.476], [1.982, 3.962, 11.442], [1.982, 7.916, 11.475], [-3.964, 3.956, 13.443], [-3.943, 7.928, 13.451], [-7.923, 3.961, 13.445], [-0.017, 3.956, 13.45], [0.004, 7.93, 13.442], [-1.976, 5.945, 13.448], [-1.975, 9.88, 13.402], [-5.895, 6.024, 13.454], [1.931, 5.862, 13.456], [-1.985, 2.003, 13.4], [-1.982, 5.941, 15.401], [-1.966, 9.9, 15.354], [-5.969, 5.926, 15.407], [2.011, 5.961, 15.408], [-1.991, 1.984, 15.351], [-3.978, 6.016, 15.587], [-3.945, 9.865, 15.35], [-0.013, 2.015, 15.346], [0.018, 5.874, 15.609], [-3.959, 1.98, 15.349], [-2.018, 3.981, 15.397], [-1.937, 7.902, 15.409], [-5.936, 3.962, 15.329], [1.981, 3.964, 15.681], [1.975, 7.923, 15.325], [-4.372, 15.05, 18.062], [-4.9, 12.691, 18.099], [-1.456, 18.26, 18.151], [-1.979, 15.863, 17.917], [-6.204, 16.632, 18.078], [-6.756, 14.281, 18.136], [-7.258, 11.922, 18.077], [-3.847, 17.473, 17.943], [-8.044, 18.223, 17.955], [-8.609, 15.854, 18.082], [-9.115, 13.496, 18.138], [-5.686, 19.065, 18.071], [-2.53, 13.477, 18.151], [-10.969, 15.079, 18.095], [-7.532, 20.645, 18.055], [-3.381, 16.114, 19.993], [-3.919, 13.735, 20.076], [-4.44, 11.354, 20.087], [-1.023, 16.891, 20.039], [-5.236, 17.697, 20.016], [-5.753, 15.318, 20.07], [-6.292, 12.938, 20.07], [-2.872, 18.477, 20.046], [-7.103, 19.275, 20.028], [-7.612, 16.904, 20.035], [-8.145, 14.531, 20.089], [-4.704, 20.064, 20.075], [-9.453, 18.497, 20.013], [-9.989, 16.111, 20.079], [-10.522, 13.726, 20.06], [-2.411, 17.14, 22.044], [-2.939, 14.763, 22.044], [-3.468, 12.386, 22.044], [-3.996, 10.008, 22.044], [-4.26, 18.725, 22.044], [-4.788, 16.348, 22.044], [-5.316, 13.971, 22.044], [-5.845, 11.593, 22.044], [-6.109, 20.31, 22.044], [-6.637, 17.933, 22.044], [-7.166, 15.556, 22.044], [-7.694, 13.178, 22.044], [-8.486, 19.518, 22.044], [-9.014, 17.14, 22.044], [-9.543, 14.763, 22.044], [-4.348, 15.027, 24.045], [-4.876, 12.65, 24.045], [-1.442, 18.197, 24.045], [-1.971, 15.82, 24.045], [-6.197, 16.612, 24.045], [-6.725, 14.235, 24.045], [-7.254, 11.858, 24.045], [-3.82, 17.404, 24.045], [-8.046, 18.197, 24.045], [-8.574, 15.82, 24.045], [-9.102, 13.442, 24.045], [-5.669, 18.989, 24.045], [-2.499, 13.442, 24.045], [-10.952, 15.027, 24.045], [-7.518, 20.574, 24.045]]}, "notes_on_the_results": {"warnings": ["The ceramic's top, from which the height is taken, is at its highest F, and 0.21 Å above the bare face's. Of the atoms in its outer 1 Å, 3 of 10 F have risen by 0.11 to 0.21 Å and 5 of 10 F have sunk by 0.12 to 0.15 Å. The rest have kept their heights within 0.1 Å."]}, "run_times": ["search of a film's placings with PET-MAD (135 atoms): 139 s on 16 vCPUs (AMD EPYC).", "r²SCAN+rVV10 relaxation of a slab (135 atoms): 412 s on 60 vCPUs (Intel Xeon).", "r²SCAN+rVV10 relaxation of a slab, 4 runs (60 to 75 atoms): 60 to 370 s each on 16 vCPUs (AMD EPYC, Intel Xeon).", "r²SCAN+rVV10 levels of a slab (135 atoms): 202 s on 60 vCPUs (Intel Xeon)."]}